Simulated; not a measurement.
{"formula": "ZrTi7Co5", "space_group": "Imm2", "property": "electric field gradients and quadrupole couplings", "method": {"name": "r²SCAN", "program": "dft", "known_error": "In our tests on 74 crystals, none a known magnet or with a U, 83 quadrupole couplings lay typically 10% from the measured ones, but small ones can be far off, and in four salts with nearly degenerate d orbitals Fe's Mössbauer splittings were mostly 1.6 to 3 times too large."}, "notes": ["The gradients are for atoms at rest. Vzz is the tensor's principal value of largest size. A coupling is the size of eQVzz/h, for the isotope's tabulated quadrupole moment Q (Stone, IAEA, INDC(NDS)-0833, 2021). A site's number counts its element's sites in the structure's order.", "The gradients are those of the magnetic state, whose order, uneven filling of the orbitals or slight distortion can give a site a gradient or an asymmetry that the structure's symmetry forbids. Where it makes a site's atoms differ, the largest is given. An NQR line leaves out the hyperfine field of that order, which would split it.", "The remaining notes are on the crystal's structure and ground state.", "r²SCAN puts the magnetic metals Cr, Fe and Co too low in energy beside many of their compounds, so one that has been made can seem unstable, most of all where that element is among its competing phases.", "r²SCAN can give a metal moments that are too large, or that the real one lacks, and can choose the wrong order."], "caution": "Some of these results are doubtful; see the notes after them.", "values": {"sites": {"Zr": {"Vzz_1e21_V_per_m2": -2.33, "asymmetry": 0.04, "isotope": "91Zr", "quadrupole_coupling_size_MHz": 9.93, "highest_NQR_line_MHz": 2.98}, "Ti1": {"Vzz_1e21_V_per_m2": 5.07, "asymmetry": 0.05, "isotope": "49Ti", "quadrupole_coupling_size_MHz": 30.3, "highest_NQR_line_MHz": 6.49}, "Ti2": {"Vzz_1e21_V_per_m2": 3.12, "asymmetry": 0.59, "isotope": "49Ti", "quadrupole_coupling_size_MHz": 18.6, "highest_NQR_line_MHz": 3.85}, "Ti3": {"Vzz_1e21_V_per_m2": -4.24, "asymmetry": 0.65, "isotope": "49Ti", "quadrupole_coupling_size_MHz": 25.3, "highest_NQR_line_MHz": 5.18}, "Ti4": {"Vzz_1e21_V_per_m2": -2.69, "asymmetry": 0.5, "isotope": "49Ti", "quadrupole_coupling_size_MHz": 16.1, "highest_NQR_line_MHz": 3.36}, "Ti5": {"Vzz_1e21_V_per_m2": 3.08, "asymmetry": 0.67, "isotope": "49Ti", "quadrupole_coupling_size_MHz": 18.4, "highest_NQR_line_MHz": 3.76}, "Co1": {"Vzz_1e21_V_per_m2": -2.9, "asymmetry": 0.85, "Vzz_axis": "along b", "isotope": "59Co", "quadrupole_coupling_size_MHz": 29.5, "highest_NQR_line_MHz": 5.82}, "Co2": {"Vzz_1e21_V_per_m2": 4.1, "asymmetry": 0.82, "Vzz_axis": "at 61° to its shortest bond (to Ti)", "isotope": "59Co", "quadrupole_coupling_size_MHz": 41.6, "highest_NQR_line_MHz": 8.27}}}, "structure": {"cell": {"a": 5.058, "b": 8.679, "c": 8.637}, "sites": [["Zr", "2a", 0, 0, 0], ["Ti", "2a", 0, 0, 0.3301], ["Ti", "2a", 0, 0, 0.6471], ["Ti", "2b", 0, 0.5, 0.2746], ["Ti", "4d", 0, 0.3035, 0.5206], ["Ti", "4d", 0, 0.3439, 0.9914], ["Co", "2b", 0, 0.5, 0.7404], ["Co", "8e", 0.2466, 0.2514, 0.2572]], "relaxed_in": "r²SCAN", "starting_structure": "a calculated one from the Alexandria database"}, "ground_state": {"method": "r²SCAN", "program": "dft", "energy_above_hull_meV_per_atom": 147, "magnetic_order": "antiferromagnetic", "kind_of_order_is_decided_in_this_method": false}, "notes_on_the_results": {"notes": ["By Löwdin's projections, Co1's d orbitals hold 7.80 electrons, and dxy + dx²−y² − (dxz + dyz)/2 − dz² is +0.03, with z along the axis of Vzz; Co2's d orbitals hold 7.86 electrons, and dxy + dx²−y² − (dxz + dyz)/2 − dz² is +0.10, with z along the axis of Vzz. These counts move charge from anions to cations, so they compare only between sites with like neighbours, and to about 0.03 electron. A positive imbalance makes Vzz more positive, but uneven p orbitals, which aren't counted, often outweigh it.", "At Zr, Ti1, Ti2, Ti3, Ti4 and Ti5, a coarser mesh of k-points may change the gradient by up to a quarter, or by 0.04 × 10²¹ V/m² where it is small.", "Where the asymmetry is near 1, Vzz's sign and axis say little.", "The remaining notes are on the crystal's structure and ground state.", "The magnetic order is undecided, since the lowest states are too close to rank with confidence."]}, "run_times": {"this_property": ["r²SCAN single point with electric field gradients, 2 runs (26 atoms, spin-polarised): 5.0 min (250 k-points) and 6.2 min (128 k-points) on 16 vCPUs.", "r²SCAN single point (26 atoms, 250 k-points, spin-polarised): 7.5 min on 16 vCPUs (AMD EPYC).", "Together these used 5.0 vCPU-hours."]}}